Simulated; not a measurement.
{"formula": "K2Ag2ThTe4", "space_group": "C2/m", "property": "spin–orbit splittings at the band edges", "method": {"name": "r²SCAN with spin–orbit coupling", "program": "dft", "known_error": "In our tests on 11 semiconductors with no atom heavier than tellurium, r²SCAN's split-off energies were typically 5% under the measured ones (in Carrier and Wei, arXiv:cond-mat/0403409), while its gaps are usually too narrow, and its spin splittings have had only one test against measurement (Sakano et al., arXiv:1205.3005)."}, "notes": ["The bands, and so the gap, were made self-consistent with spin–orbit coupling, with no atom moved.", "The crystal has an inversion, which with time reversal keeps every level twofold, so no band's spins are split.", "The remaining notes are on the crystal's structure and ground state.", "r²SCAN+rVV10 puts Cu's and Ag's filled d levels too high, so such a compound's gap is typically 0.6 to 1.1 eV too narrow, and can close."], "caution": "Some of these results are doubtful; see the notes after them.", "values": {"r²SCAN_gap_without_the_coupling_eV": 0.91, "r²SCAN_gap_with_the_coupling_eV": 0.84, "valence_top_at": "Γ", "conduction_bottom_at": "Γ", "valence_spin_splitting_meV": 0, "valence_spin_splitting_coefficient_α_eV_Å": 0, "conduction_spin_splitting_meV": 0, "conduction_spin_splitting_coefficient_α_eV_Å": 0}, "structure": {"cell": {"a": 16.289, "b": 4.507, "c": 8.445, "beta": 110.47}, "sites": [["K", "4i", 0.1345, 0, 0.5722], ["Ag", "4i", 0.3143, 0, 0.007], ["Th", "2a", 0, 0, 0], ["Te", "4i", 0.2012, 0, 0.2083], ["Te", "4i", 0.4859, 0, 0.2498]], "relaxed_in": "r²SCAN+rVV10", "starting_structure": "a calculated one from the Alexandria database"}, "ground_state": {"method": "r²SCAN+rVV10", "program": "dft", "energy_above_hull_meV_per_atom": 0, "magnetic_order": "none"}, "notes_on_the_results": {"notes": ["Without the coupling, the valence edge at Γ has three levels within 830 meV. With it, the second pair of levels there lies 507 meV lower than the first, and the third 974 meV lower. The closest fit to one threefold level has a split-off energy of 444 meV. That doesn't count as a value, since levels so far apart may be unrelated, and fit by chance.", "Without the coupling, the conduction edge isn't a threefold level that lies clear of the other bands, so it gets no split-off energy."]}, "run_times": {"this_property": ["r²SCAN single point, 2 runs (9 atoms): 9 s (36 k-points) and 17 s (144 k-points) on 4 vCPUs (Intel Xeon).", "r²SCAN single point with band energies (9 atoms, 80 k-points, bands at 141 k-points): 8 s on 16 vCPUs (AMD EPYC).", "r²SCAN single point with band energies (9 atoms, 80 k-points, bands at 5 k-points): 23 s on 4 vCPUs (Intel Xeon).", "r²SCAN+SOC single point with band energies (9 atoms, 60 k-points, with a search for the band edges over many further k-points): 16 s on 16 vCPUs (Intel Xeon).", "Together these used 9.7 vCPU-minutes."]}}